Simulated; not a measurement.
{"formula": "MnS", "space_group": "F-43m", "property": "the optical frequencies, with the atoms that move in each", "method": {"name": "lattice dynamics at Γ, starting from the crystal as relaxed in vdW-DF3-opt2", "program": "VASP 6.6.1", "run_in": "vdW-DF3-opt2", "as_run": ["VASP calculated the vibrations at Γ from displacements in vdW-DF3-opt2, for the relaxed crystal, in its magnetic order and averaged over that order's domains."], "in_general": "The harmonic frequencies at the zone centre of the primitive cell are calculated in the ground state's own method and magnetic order, for a metal or an insulator. They leave out the longitudinal shift, anharmonicity and the rest of the zone, so they can't show that a crystal is stable. Against 15 or more crystals' measurements, r²SCAN's and HSE06's highest frequency was typically 2 or 3% off, more if soft. Our DFT code gives the force constants, or VASP the forces on displaced atoms, from which our own scripts take them. The scripts impose the crystal's symmetry and the acoustic sum rule, and find the modes."}, "notes": ["VASP calculated the vibrations at Γ from displacements in vdW-DF3-opt2, for the relaxed crystal, in its magnetic order and averaged over that order's domains."], "values": {"lowest_optical_vibration_at_Γ_in_cm⁻¹": 299, "highest_vibration_at_Γ_without_the_longitudinal_shift_in_cm⁻¹": 299}, "structure": {"cell": {"a": 5.415}, "sites": [["Mn", "4a", 0, 0, 0], ["S", "4c", 0.25, 0.25, 0.25]], "relaxed_in": "vdW-DF3-opt2", "starting_structure": "a measured one from the Crystallography Open Database"}, "notes_on_the_results": {"notes": ["Optical vibrations at Γ in cm⁻¹: 299 (×3). Its kinetic energy is 63% S and 37% Mn. In a polar crystal these are the transverse frequencies.", "Each element's frequency in cm⁻¹, if one of its atoms moved in every primitive cell, all in step, with the other atoms held, as a root mean square over sites and directions: Mn 182 and S 238. That leaves out the forces between an atom and its own copies, the nearest 3.8 Å away, so an atom that moved alone could be far faster. The root mean square of all the frequencies at Γ, with the three acoustic ones as zero, is 212 cm⁻¹."]}, "run_times": {"this_calculation": ["VASP, vdW-DF3-opt2 forces in one displaced cell for Γ phonons, 4 runs (8 atoms, 147 k-points, spin-polarised): 4.0 to 5.0 min each on 16 vCPUs, summing to 18 min."]}}